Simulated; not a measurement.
{"formula": "BaLa2O4", "space_group": "Fd-3m", "property": "point defect", "of": {"defect": "interstitial H"}, "method": {"name": "r²SCAN supercell at one k-point, searched from several starting structures in PBEsol, relaxed in VASP, given its energies by single points in our DFT code, corrected for its size, and set against HSE06's band edges", "program": "VASP 6.6.1 for the supercells' structures, with our DFT code for their energies, our DFT code for the band edges and the permittivity, and pydefect 0.10.1 for the correction", "known_error": "Hydrogen's levels were 0.07 eV from measured ones on average in eight semiconductors, though in wide gaps it came out deep where a shallow state is also seen; formation energies were 0.5 eV off for Schottky and Frenkel pairs, nearly all in halides, and a like calculation of neutral oxygen vacancies was 0.8 eV off. All those tests but the oxygen vacancies' had VASP's energies for the supercells, and not our DFT code's. The cells weren't relaxed again in our DFT code, which would usually change the energies only slightly."}, "notes": ["Charges from +1 to −1 were calculated, in a supercell of 56 atoms whose images lie 10.5 Å apart. There, at one mean-value k-point, away from Γ, VASP relaxed ten defect structures with PBEsol, and then, with r²SCAN, the best at each charge that the defect held. A relaxation stops, often at its first step in the second functional, once it is predicted to gain under 4 meV more in the first or 8 meV in the second, and that gain is counted. One that runs out of steps may have up to 50 meV left. The size correction (after Kumagai and Oba) uses a static permittivity of 18.3.", "Only its likeliest places were calculated, so a lower one may have been missed. Only the nearest neighbours are listed, so longer bonds may be left out. HSE06 often makes so wide a gap too narrow, by a few tenths of an eV or, in the widest, by over 2 eV, so levels may lie further from one edge or both than is given, and one just inside the true gap may be missed. The edges' error also passes into the formation energies of charged states, and of those with a shallow or localised carrier.", "The remaining notes are on the crystal's structure and ground state.", "The gap in r²SCAN is typically 20 to 30% too narrow, by our tests."], "caution": "Some of these results are doubtful; see the notes after them.", "structure": {"origin_choice": 2, "cell": {"a": 10.492}, "sites": [["Ba", "8a", 0.125, 0.125, 0.125], ["La", "16d", 0.5, 0.5, 0.5], ["O", "32e", 0.2679, 0.2679, 0.2679]], "relaxed_in": "r²SCAN", "starting_structure": "a calculated one from the Materials Project"}, "values": {"host_band_gap_eV": 4.84, "stable_charges": [1, -1], "transition_levels": [{"charges": "+1/-1", "above_valence_band_eV": 3.38, "below_conduction_band_eV": 1.45}], "formation_energy_with_fermi_level_at_valence_band_top_eV": {"+1": -1.77, "-1": 4.99}, "formation_energy_with_fermi_level_in_mid_gap_eV": 0.65, "growth_for_these_energies": {"favours_the_defect": "most", "chemical_potentials_from_elements_at_0_K_eV": {"H": -0.71}, "in_equilibrium_with": ["H₂ gas at 1000 K and 1 bar"]}}, "ground_state": {"method": "r²SCAN", "program": "our DFT code", "energy_above_hull_meV_per_atom": 22, "magnetic_order": "none"}, "notes_on_the_results": {"notes": ["Aligned by the mean electrostatic potential, HSE06's valence-band top lies 0.66 eV below r²SCAN's, and its conduction-band bottom 0.15 eV above r²SCAN's, whose gap is 4.02 eV with the supercell's settings. Unless it is said below, a deep level stays put while those edges move, so its depth changes by that edge's shift.", "The formation energies and levels are from single points in our DFT code with r²SCAN, at the same k-point, on the structures that VASP relaxed: the perfect cell's and the defect's at charges of +1, 0 and −1, and also as the trapped electron distorts it. The elements' energies are our DFT code's too, as the chemical potentials are. The structures, the spins and the orbitals that decide which states count are VASP's. So are r²SCAN's own gap and band edges above.", "The level (+1/−1) takes more than one electron at once (negative U), and there the charge 0 lies 0.53 eV higher with its electron self-trapped (and its self-interaction taken out).", "At a charge of +1, it has 1 O at 0.97 Å. At a charge of −1, it has 2 La at 2.22 to 2.25 Å, 1 Ba at 2.39 Å and 4 O at 2.51 to 2.56 Å.", "Much of the conduction-band bottom lies on La, whose 4f levels r²SCAN misplaces, so the defect's levels are less sure than usual.", "These further numbers aren't settled. The distortion that traps the electron costs 2.55 eV, so that its light would peak at 1.36 eV.", "With the Fermi level at the valence-band top, the formation energy is 2.14 eV at a charge of 0. By these runs that charge is never stable.", "H₂ is taken as no richer than at 1000 K and 1 bar, and all else is at 0 K. Steam and hydrogen's other gaseous compounds are counted only as solids at 0 K, so in a crystal that hydrogen reduces easily the true formation energy is higher. With the Fermi level less than 1.77 eV above the valence-band top its energy is below zero, so it would form until it had pushed the Fermi level back.", "The remaining notes are on the crystal's structure and ground state.", "The crystal lies 22 meV per atom above another structure of this formula, one from the Materials Project in space group Pnma."]}, "run_times": {"this_property": ["Our DFT code, r²SCAN single point, 6 runs: from 4 s (14 atoms, 3×3×3 k-mesh) to 45 s (57 atoms, 1 k-point, spin-polarised) on 4 vCPUs (Intel Xeon), summing to 2.3 min.", "Our DFT code, HSE06 single point with band energies (14 atoms, 16 k-points, bands at 1 k-point): 26 s on 16 vCPUs (AMD EPYC).", "Our DFT code, r²SCAN single point with band energies (14 atoms, 4×4×4 k-mesh, bands at 4 k-points): 9 s on 4 vCPUs (AMD EPYC).", "Our DFT code, r²SCAN DFPT Γ-point phonons, permittivity and Born charges with their ground state (14 atoms, 3×3×3 k-mesh, further k-points of its own for the field's response): 16 s on 16 vCPUs (AMD EPYC).", "pydefect, finite-size charge corrections, 17 runs: 2 to 4 s each on 4 vCPUs (AMD EPYC), summing to 41 s.", "Our DFT code, r²SCAN single point with band energies (14 atoms, 4×4×4 k-mesh, bands at 14 k-points): 24 s on 4 vCPUs (Intel Xeon).", "Its runs, timed or not, include those on the perfect crystal, and any on an element, but not those behind its hull of competing phases."]}}